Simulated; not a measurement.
{"material": "amorphous B₀.₅Ti₀.₅O₁.₀₇N₀.₄₆ on 4H-SiC", "family": "amorphous insulators on GaN and silicon carbide", "design": {"channel": "4H-SiC", "host": "B", "guest": "Ti", "share": 0.5, "nitrogen": 0.3}, "what": "band alignment of amorphous B₀.₅Ti₀.₅O₁.₀₇N₀.₄₆ on 4H-SiC(0001)", "method": "The line-up is the mean of 10 stacks in r²SCAN, and the insulator's edges are the median of 6 vibrating cells in dielectric-dependent PBE0. All were quenched with the learned potential PET-MAD. The channel's edges are HSE06's, with spin–orbit coupling. The code is our DFT code, but for the channel's lattice and spin–orbit shift and the permittivity, which are VASP's. The interfaces are abrupt, with no interlayer. A stack has a gap if r²SCAN gives it over 0.3 eV at its one k-point. The others are averaged in, and the barriers are unsound if they are the majority. The optical permittivity is from r²SCAN in VASP.", "check_against_measurements": {"summary": "Barriers for holes were compared with 18 photoemission values from three groups, mostly of simple oxides on GaN. A change of insulator within one group's values was 0.63 eV off, against 1.03 eV for predicting no change, but among the metal oxides alone it was hardly better than predicting no change. Barriers for electrons failed the same check (1.6 eV off, no better than no change), and oxynitrides, the interface's own dipole and the other properties are unchecked.", "properties": {"barrier for holes": {"bar": "missed, with an error in a change of 0.63 eV, where 0.5 was allowed and predicting no change gives 1.03", "least_change_taken_as_resolved": "0.65 eV"}}, "failed": {"barrier for electrons": "an error in a change of 1.63 eV, against a bar of 0.50 and 1.60 for predicting no change"}}, "known_limit": "Against 12 measured cases on GaN and SiC, ten of this method's conduction edges were within about 0.8 eV, as often high as low. MgO's was about 3 eV too low, and that of an oxide of Al and Ti 1.5 eV too high. So a change in the barrier for electrons between insulators was no better than predicting none.", "caveats": ["By our own rule, a cell is partly crystallised if its cations' strongest Bragg peak is over half a perfect crystal's. Glassy ones have 0.15 to 0.4 of it, and some lie between.", "The hybrid's gaps of these glasses can miss those of real films by about 2 eV either way. Silica's is 9.9 eV against a measured 8.9 (Afanas'ev and Stesmans, 2000), and MgO's barriers on GaN are 2.3 eV for holes and 0.1 for electrons, against a measured 1.2 and 2.8 (Supardan and colleagues, 2019)."], "percent_of_stacks_with_a_gap": 90.0, "channel_gap_ev": 3.137, "values": {"electron_barrier_ev": -0.121, "hole_barrier_ev": 1.052, "insulator_gap_ev": 4.067, "density_g_cm3": 2.758, "optical_permittivity": 4.264}, "standard_errors_of_sampling": {"electron_barrier_ev": 0.146, "hole_barrier_ev": 0.137, "insulator_gap_ev": 0.099, "density_g_cm3": 0.021, "optical_permittivity": 0.088}, "partly_crystallised_but_counted_with_the_rest": {"stacks": "0 of 10", "cells_of_the_glass": "0 of 6"}, "definitions": "The barrier for holes is the channel's valence edge less the insulator's, and that for electrons is the insulator's conduction edge less the channel's. By our own rule, the glass's valence edge passes over one filled level for every 20 anions, which in oxides usually puts it 0.2 to 0.7 eV under the highest, and with nitrogen can put it further. Its conduction edge passes over up to as many empty levels that are spread over fewer than ten atoms.", "run_times": ["r²SCAN and HSE06 on the channel's crystal in our DFT code (8 atoms): 8 s on 16 vCPUs (Intel Xeon).", "melt, quench and vibrations of the glass with PET-MAD, 6 runs (121 atoms): 1,497 to 3,290 s each on 4 vCPUs (AMD EPYC, Intel Xeon).", "r²SCAN relaxation of the glass in our DFT code, 6 runs (121 atoms): 333 to 640 s each on 16 vCPUs (AMD EPYC, Intel Xeon).", "levels of the glass in our DFT code, once with HSE06 and twice with dielectric-dependent PBE0, 6 runs (121 atoms): 340 to 1,457 s each on 16 vCPUs (AMD EPYC, Intel Xeon).", "melt and quench of the insulator on the channel with PET-MAD, 10 runs (294 atoms): 616 to 1,744 s each on 16 vCPUs (AMD EPYC, Intel Xeon).", "r²SCAN relaxation of the stack in our DFT code, 10 runs (390 atoms): 265 to 1,107 s each on 16 vCPUs (Intel Xeon)."]}